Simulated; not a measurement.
{"formula": "Nb", "space_group": "Im-3m", "property": "relaxed structure and ground state", "method": {"name": "LDA", "program": "dft", "in_general": "The crystal is relaxed with density functional theory in a plane-wave PAW code, using LDA, the local density approximation, with spin. DFT starts from a learned potential's guess (PET-MAD or PET-OMat) where that lies near the starting structure, and from the starting structure too where the guess goes far. A few collinear magnetic orders are tried wherever a moment survives, and the relaxation keeps the starting symmetry unless such an order lowers it. All this is at 0 K, for perfectly ordered crystals, without zero-point energy, spin–orbit coupling, a Hubbard U or long-range dispersion forces."}, "values": {"volume_Å3_per_atom": 17.12, "density_g_per_cm3": 9.01, "formation_energy_eV_per_atom": 0.0, "band_gap_eV": 0.0, "magnetic_order": "none"}, "structure": {"cell": {"a": 3.247}, "sites": [["Nb", "2a", 0, 0, 0]], "relaxed_in": "LDA", "starting_structure": "a measured one from the Crystallography Open Database", "before_relaxation": {"space_group": "Im-3m", "cell": {"a": 3.306}, "sites": [["Nb", "2a", 0, 0, 0]]}}, "measured": ["Measured at an unlisted temperature: a = 3.300 Å (Wyckoff, Crystal Structures, volume 1, 1963; COD 9008546). The relaxed volume is 4.7% smaller.", "The calculation began from the structure of COD 1539041 (Roberge, Journal of the Less-Common Metals 40, 161, 1975)."], "notes_on_the_results": {"notes": ["Relaxed Nb: space group Im-3m, 1 atom in the primitive cell, 17.12 Å³ per atom, 9.01 g/cm³", "Neighbours: Nb has 14 Nb (8 at 2.81 and 6 at 3.25 Å).", "Formation energy: 0.000 eV per atom, from bcc Nb (space group Im-3m).", "Magnetism: no moments. No lower state came from starting with parallel or opposed spins.", "Band gap (LDA): none, so it is a metal. The density of states at the Fermi level, averaged over about 0.1 eV, is 1.41 per eV per atom."]}, "run_times": {"this_calculation": ["LDA single point, 7 runs: from 1 s (1 atom, 8×8×8 k-mesh, spin-polarised) to 3 s (2 atoms, 2,048 k-points, spin-polarised, light settings) on 4 vCPUs (AMD EPYC), summing to 11 s.", "LDA relaxation, 2 runs (1 atom): 3 s (18×18×18 k-mesh, 5 steps) and 4 s (24×24×24 k-mesh, 4 steps) on 4 vCPUs (AMD EPYC).", "LDA single point with band energies (1 atom, 14×14×14 k-mesh, bands at 376 k-points): 1 s on 4 vCPUs (AMD EPYC).", "Together these used 76 vCPU-seconds."]}}